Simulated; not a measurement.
{"material": "Ni(111) on Ta-ended Ta₂N(10−11) (ε-Fe₂N structure)", "family": "metal films on ceramics with which they would react", "design": {"metal": "Ni(111)", "substrate": "Ta2N(10-11):Ta"}, "interface": "Ni(111) on Ta-ended Ta₂N(10−11) (ε-Fe₂N structure)", "metal_structure": "fcc", "model": "A clean film on a clean face, at 0 K. It is strained to a common cell with at least six of its atoms to a layer, and never to a smaller one or a multiple of that, even where the two lattices match, so it usually meets the face at many different sites. The work of adhesion is the work to part them, or twice the metal's surface energy if that is less. The contact angle follows from it by the Young–Dupré equation.", "method": "r²SCAN+rVV10 with PAW at 450 eV, in the DFT code. The learned potential PET-MAD searched for the face's reconstruction and the film's placing, and DFT relaxed the lowest that it found, with the ceramic's lower half held and the film's outer layers rigid. There is no dipole correction. Each material's crystal and surface energy, and an insulator's band edges, were calculated once beforehand, and aren't among this design's timed runs.", "check_against_measurements": {"summary": "This method failed its check. On 45 pairs that would react, changes in the work of adhesion were 1.3 J/m² from those of liquid drops, mostly read at second hand, where 0.45 was allowed and predicting none gives 0.94. Under half of the large changes had the right sign. The drops' works were divided by 0.78, for temperature. A real drop lies on the products of its reaction, while this film lies on the unreacted crystal. The angle was not scored, and the height and any barrier are unchecked.", "properties": {}}, "warnings": ["This face's ending names its highest atoms, or an ionic crystal's highest cation, which needn't make up its whole outer plane.", "The pair was screened for reactions by a potential with no spin, which can miss this metal's."], "caution": "Some of these results are doubtful; see the notes after them.", "work_of_adhesion_J_per_m2": 4.83, "work_to_part_J_per_m2": 4.83, "work_to_part_before_sides_relax_J_per_m2": 5.9, "work_to_part_by_PET_MAD_J_per_m2": 4.6, "given_back_as_sides_relax_J_per_m2": {"film": 0.84, "ceramic": 0.22}, "contact_angle_degrees": 17, "metal_surface_energy_J_per_m2": 2.47, "ceramic_surface_energy_mean_of_both_faces_J_per_m2": 3.28, "first_layer_above_highest_ceramic_atom_angstrom": 1.5, "first_layer_to_nearest_ceramic_atom": {"Ni–Ta": {"least_angstrom": 2.27, "mean_angstrom": 2.5, "film_atoms": 20, "film_atoms_near_the_least": 15, "near_means_within_angstrom": 0.35}, "Ni–N": {"least_angstrom": 2.01, "mean_angstrom": 3.5, "film_atoms": 20, "film_atoms_near_the_least": 1, "near_means_within_angstrom": 0.35}}, "in_the_top_angstrom_of_a_cell_of_the_bare_face": "3 Ta", "area_angstrom2": 106.4, "film_principal_strains": [0.0628, -0.0382], "angle_as_laid_between_film_shortest_in_plane_bond_and_face_shortest_repeat_degrees": 15.8, "k_mesh": [3, 3, 1], "crystals": ["Ta₂N is indexed in P-31m, with a = 5.279 Å, c = 4.921 Å, as DFT relaxed it. It started from the Materials Project's entry mp-1079438, which PET-MAD relaxed first."], "structure_relaxed_by_PET_MAD": {"cell_angstrom": [[3.355, 9.826, 0.0], [-9.147, 4.913, 0.0], [0.0, 0.0, 27.709]], "elements": ["Ta", "Ta", "Ta", "Ta", "Ta", "Ta", "Ta", "Ta", "Ta", "N", "N", "N", "Ta", "Ta", "Ta", "N", "N", "N", "Ta", "Ta", "Ta", "N", "N", "N", "Ta", "Ta", "Ta", "Ta", "Ta", "Ta", "Ta", "Ta", "Ta", "Ta", "Ta", "Ta", "N", "N", "N", "Ta", "Ta", "Ta", "N", "N", "N", "Ta", "Ta", "Ta", "N", "N", "N", "Ta", "Ta", "Ta", "Ta", "Ta", "Ta", "Ta", "Ta", "Ta", "Ta", "Ta", "Ta", "N", "N", "N", "Ta", "Ta", "Ta", "N", "N", "N", "Ta", "Ta", "Ta", "N", "N", "N", "Ta", "Ta", "Ta", "Ni", "Ni", "Ni", "Ni", "Ni", "Ni", "Ni", "Ni", "Ni", "Ni", "Ni", "Ni", "Ni", "Ni", "Ni", "Ni", "Ni", "Ni", "Ni", "Ni", "Ni", "Ni", "Ni", "Ni", "Ni", "Ni", "Ni", "Ni", "Ni", "Ni", "Ni", "Ni", "Ni", "Ni", "Ni", "Ni", "Ni", "Ni", "Ni", "Ni", "Ni", "Ni", "Ni", "Ni", "Ni", "Ni", "Ni", "Ni", "Ni", "Ni", "Ni", "Ni", "Ni", "Ni", "Ni", "Ni", "Ni", "Ni", "Ni", "Ni", "Ni", "Ni", "Ni", "Ni", "Ni", "Ni", "Ni", "Ni", "Ni", "Ni", "Ni", "Ni", "Ni", "Ni", "Ni", "Ni", "Ni", "Ni", "Ni", "Ni"], "positions_angstrom": [[-3.954, 8.25, 14.613], [-1.882, 3.112, 14.614], [-6.094, 12.97, 14.609], [-6.788, 7.657, 14.188], [-4.741, 2.819, 14.268], [0.339, 7.654, 14.085], [0.142, 0.985, 13.852], [-3.741, 10.928, 13.76], [-1.824, 5.902, 13.776], [-6.964, 5.774, 13.288], [-1.666, 10.72, 13.371], [0.22, 5.759, 13.22], [-4.847, 5.686, 13.219], [0.449, 10.58, 13.13], [-6.82, 10.553, 13.114], [-3.344, 7.18, 12.861], [-1.379, 2.217, 12.797], [-5.322, 12.076, 12.834], [0.017, 3.831, 12.515], [-3.842, 13.647, 12.658], [-1.941, 8.779, 12.523], [-6.998, 8.603, 12.238], [-5.055, 3.739, 12.299], [0.202, 8.638, 12.184], [-4.864, 8.45, 11.932], [-2.922, 3.587, 11.98], [2.359, 8.496, 11.935], [-7.199, 6.634, 11.378], [-1.905, 11.608, 11.378], [-0.003, 6.669, 11.331], [-2.886, 6.426, 10.916], [-0.934, 1.503, 10.892], [-4.809, 11.339, 10.911], [-7.177, 9.466, 10.247], [-5.244, 4.563, 10.29], [0.034, 9.489, 10.243], [-5.033, 9.366, 9.996], [-3.102, 4.453, 9.996], [2.184, 9.366, 9.996], [-0.965, 4.348, 9.728], [-4.826, 14.174, 9.728], [-2.895, 9.261, 9.728], [-6.71, 5.871, 9.438], [-1.424, 10.784, 9.438], [0.506, 5.871, 9.438], [-5.249, 7.405, 9.107], [-3.318, 2.492, 9.107], [1.968, 7.405, 9.107], [-3.124, 7.325, 8.883], [-1.193, 2.412, 8.883], [-5.054, 12.238, 8.883], [-8.202, 7.188, 8.646], [-2.916, 12.102, 8.646], [-0.985, 7.188, 8.646], [-3.265, 5.369, 8.083], [2.021, 10.282, 8.083], [-5.196, 10.282, 8.083], [-6.384, 5.086, 7.452], [-1.098, 9.999, 7.452], [0.833, 5.086, 7.452], [-3.331, 8.173, 6.89], [-1.4, 3.26, 6.89], [-5.262, 13.086, 6.89], [0.734, 3.155, 6.614], [-3.127, 12.981, 6.614], [-1.196, 8.068, 6.614], [-6.277, 8.058, 6.505], [-4.347, 3.144, 6.505], [0.939, 8.058, 6.505], [-4.723, 9.529, 6.042], [-2.792, 4.616, 6.042], [2.494, 9.529, 6.042], [-8.519, 6.143, 5.957], [-3.233, 11.056, 5.957], [-1.303, 6.143, 5.957], [-6.467, 6.242, 5.5], [-1.181, 11.155, 5.5], [0.75, 6.242, 5.5], [-4.422, 5.922, 5.64], [0.864, 10.836, 5.64], [-6.352, 10.836, 5.64], [-0.444, 20.498, 16.245], [-2.074, 17.095, 16.29], [0.492, 18.362, 16.606], [1.955, 19.458, 15.045], [-1.969, 14.642, 16.0], [0.131, 15.912, 16.013], [2.297, 17.021, 16.092], [4.299, 18.421, 16.24], [-1.772, 11.861, 16.467], [0.054, 13.511, 16.343], [2.375, 14.603, 16.199], [4.5, 15.932, 16.109], [-2.537, 21.737, 16.611], [0.596, 10.995, 16.008], [2.927, 12.131, 16.256], [-4.367, 18.449, 16.255], [-2.515, 19.679, 15.359], [-6.17, 14.704, 16.27], [-4.124, 15.867, 16.175], [-3.876, 13.211, 15.886], [-1.626, 20.784, 18.383], [-3.492, 17.241, 18.234], [-1.389, 18.425, 18.178], [0.653, 19.8, 18.306], [-3.277, 14.757, 18.142], [-1.219, 15.91, 18.193], [0.852, 17.049, 18.332], [2.798, 18.436, 18.156], [-3.17, 12.373, 18.206], [-1.088, 13.465, 18.315], [1.029, 14.703, 18.219], [3.103, 15.952, 18.185], [5.064, 17.249, 18.268], [-0.605, 11.031, 18.252], [1.34, 12.318, 18.139], [3.377, 13.53, 18.241], [-3.702, 19.722, 18.162], [1.543, 9.879, 18.214], [-5.514, 15.973, 18.278], [-5.324, 13.537, 18.235], [-3.126, 20.987, 20.208], [-4.925, 17.302, 20.208], [-2.882, 18.53, 20.208], [-0.839, 19.758, 20.208], [-4.681, 14.845, 20.208], [-2.638, 16.074, 20.208], [-0.595, 17.302, 20.208], [1.448, 18.53, 20.208], [-4.438, 12.389, 20.208], [-2.395, 13.617, 20.208], [-0.351, 14.845, 20.208], [1.692, 16.074, 20.208], [3.735, 17.302, 20.208], [-2.151, 11.16, 20.208], [-0.108, 12.389, 20.208], [1.935, 13.617, 20.208], [3.979, 14.845, 20.208], [0.136, 9.932, 20.208], [2.179, 11.16, 20.208], [2.423, 8.704, 20.208], [-0.239, 20.987, 22.209], [-2.038, 17.302, 22.209], [0.005, 18.53, 22.209], [2.048, 19.758, 22.209], [-1.795, 14.845, 22.209], [0.248, 16.074, 22.209], [2.292, 17.302, 22.209], [4.335, 18.53, 22.209], [-1.551, 12.389, 22.209], [0.492, 13.617, 22.209], [2.535, 14.845, 22.209], [4.578, 16.074, 22.209], [-2.526, 22.215, 22.209], [0.736, 11.16, 22.209], [2.779, 12.389, 22.209], [-4.325, 18.53, 22.209], [-2.282, 19.758, 22.209], [-6.125, 14.845, 22.209], [-4.082, 16.074, 22.209], [-3.838, 13.617, 22.209]]}, "structure_relaxed_by_DFT": {"cell_angstrom": [[3.355, 9.826, 0.0], [-9.147, 4.913, 0.0], [0.0, 0.0, 27.709]], "elements": ["Ta", "Ta", "Ta", "Ta", "Ta", "Ta", "Ta", "Ta", "Ta", "N", "N", "N", "Ta", "Ta", "Ta", "N", "N", "N", "Ta", "Ta", "Ta", "N", "N", "N", "Ta", "Ta", "Ta", "Ta", "Ta", "Ta", "Ta", "Ta", "Ta", "Ta", "Ta", "Ta", "N", "N", "N", "Ta", "Ta", "Ta", "N", "N", "N", "Ta", "Ta", "Ta", "N", "N", "N", "Ta", "Ta", "Ta", "Ta", "Ta", "Ta", "Ta", "Ta", "Ta", "Ta", "Ta", "Ta", "N", "N", "N", "Ta", "Ta", "Ta", "N", "N", "N", "Ta", "Ta", "Ta", "N", "N", "N", "Ta", "Ta", "Ta", "Ni", "Ni", "Ni", "Ni", "Ni", "Ni", "Ni", "Ni", "Ni", "Ni", "Ni", "Ni", "Ni", "Ni", "Ni", "Ni", "Ni", "Ni", "Ni", "Ni", "Ni", "Ni", "Ni", "Ni", "Ni", "Ni", "Ni", "Ni", "Ni", "Ni", "Ni", "Ni", "Ni", "Ni", "Ni", "Ni", "Ni", "Ni", "Ni", "Ni", "Ni", "Ni", "Ni", "Ni", "Ni", "Ni", "Ni", "Ni", "Ni", "Ni", "Ni", "Ni", "Ni", "Ni", "Ni", "Ni", "Ni", "Ni", "Ni", "Ni", "Ni", "Ni", "Ni", "Ni", "Ni", "Ni", "Ni", "Ni", "Ni", "Ni", "Ni", "Ni", "Ni", "Ni", "Ni", "Ni", "Ni", "Ni", "Ni", "Ni"], "positions_angstrom": [[-3.953, 8.224, 14.6], [-1.901, 3.153, 14.575], [-6.052, 13.042, 14.583], [-6.773, 7.666, 14.142], [-4.741, 2.816, 14.218], [0.379, 7.661, 14.079], [0.142, 1.016, 13.831], [-3.726, 10.92, 13.736], [-1.804, 5.931, 13.767], [-6.967, 5.777, 13.275], [-1.663, 10.709, 13.357], [0.234, 5.75, 13.238], [-4.834, 5.658, 13.206], [0.451, 10.574, 13.108], [-6.797, 10.56, 13.117], [-3.35, 7.177, 12.846], [-1.405, 2.221, 12.781], [-5.325, 12.083, 12.829], [0.015, 3.835, 12.461], [-3.85, 13.663, 12.58], [-1.918, 8.757, 12.482], [-6.995, 8.621, 12.227], [-5.066, 3.731, 12.263], [0.205, 8.64, 12.179], [-4.85, 8.477, 11.917], [-2.921, 3.583, 11.938], [2.355, 8.504, 11.914], [-7.174, 6.646, 11.358], [-1.875, 11.59, 11.37], [0.028, 6.67, 11.33], [-2.89, 6.432, 10.902], [-0.934, 1.51, 10.882], [-4.81, 11.344, 10.898], [-7.178, 9.466, 10.235], [-5.254, 4.558, 10.264], [0.038, 9.482, 10.22], [-5.033, 9.366, 9.996], [-3.102, 4.453, 9.996], [2.184, 9.366, 9.996], [-0.965, 4.348, 9.728], [-4.826, 14.174, 9.728], [-2.895, 9.261, 9.728], [-6.71, 5.871, 9.438], [-1.424, 10.784, 9.438], [0.506, 5.871, 9.438], [-5.249, 7.405, 9.107], [-3.318, 2.492, 9.107], [1.968, 7.405, 9.107], [-3.124, 7.325, 8.883], [-1.193, 2.412, 8.883], [-5.054, 12.238, 8.883], [-8.202, 7.188, 8.646], [-2.916, 12.102, 8.646], [-0.985, 7.188, 8.646], [-3.265, 5.369, 8.083], [2.021, 10.282, 8.083], [-5.196, 10.282, 8.083], [-6.384, 5.086, 7.452], [-1.098, 9.999, 7.452], [0.833, 5.086, 7.452], [-3.331, 8.173, 6.89], [-1.4, 3.26, 6.89], [-5.262, 13.086, 6.89], [0.734, 3.155, 6.614], [-3.127, 12.981, 6.614], [-1.196, 8.068, 6.614], [-6.277, 8.058, 6.505], [-4.347, 3.144, 6.505], [0.939, 8.058, 6.505], [-4.723, 9.529, 6.042], [-2.792, 4.616, 6.042], [2.494, 9.529, 6.042], [-8.519, 6.143, 5.957], [-3.233, 11.056, 5.957], [-1.303, 6.143, 5.957], [-6.467, 6.242, 5.5], [-1.181, 11.155, 5.5], [0.75, 6.242, 5.5], [-4.422, 5.922, 5.64], [0.864, 10.836, 5.64], [-6.352, 10.836, 5.64], [-0.43, 20.532, 16.202], [-2.07, 17.093, 16.275], [0.517, 18.385, 16.564], [1.993, 19.415, 15.0], [-1.944, 14.674, 15.967], [0.143, 15.925, 15.988], [2.316, 17.013, 16.088], [4.344, 18.382, 16.241], [-1.742, 11.86, 16.424], [0.069, 13.509, 16.336], [2.381, 14.618, 16.203], [4.482, 15.904, 16.092], [-2.547, 21.704, 16.525], [0.6, 10.957, 15.962], [2.89, 12.15, 16.241], [-4.377, 18.431, 16.225], [-2.488, 19.625, 15.352], [-6.192, 14.744, 16.262], [-4.141, 15.878, 16.16], [-3.843, 13.241, 15.898], [-1.634, 20.809, 18.36], [-3.51, 17.243, 18.217], [-1.404, 18.435, 18.161], [0.615, 19.785, 18.296], [-3.274, 14.762, 18.126], [-1.218, 15.926, 18.186], [0.848, 17.075, 18.306], [2.811, 18.445, 18.154], [-3.146, 12.365, 18.196], [-1.083, 13.472, 18.296], [1.033, 14.722, 18.22], [3.12, 15.962, 18.181], [5.094, 17.24, 18.254], [-0.622, 11.024, 18.239], [1.33, 12.315, 18.13], [3.374, 13.525, 18.232], [-3.711, 19.709, 18.15], [1.533, 9.877, 18.207], [-5.517, 15.963, 18.264], [-5.321, 13.519, 18.198], [-3.134, 20.974, 20.201], [-4.934, 17.29, 20.201], [-2.891, 18.518, 20.201], [-0.848, 19.746, 20.201], [-4.69, 14.833, 20.201], [-2.647, 16.061, 20.201], [-0.604, 17.29, 20.201], [1.439, 18.518, 20.201], [-4.446, 12.376, 20.201], [-2.403, 13.605, 20.201], [-0.36, 14.833, 20.201], [1.683, 16.061, 20.201], [3.726, 17.29, 20.201], [-2.16, 11.148, 20.201], [-0.116, 12.376, 20.201], [1.927, 13.605, 20.201], [3.97, 14.833, 20.201], [0.127, 9.92, 20.201], [2.17, 11.148, 20.201], [2.414, 8.692, 20.201], [-0.248, 20.974, 22.202], [-2.047, 17.29, 22.202], [-0.004, 18.518, 22.202], [2.039, 19.746, 22.202], [-1.804, 14.833, 22.202], [0.24, 16.061, 22.202], [2.283, 17.29, 22.202], [4.326, 18.518, 22.202], [-1.56, 12.376, 22.202], [0.483, 13.605, 22.202], [2.526, 14.833, 22.202], [4.57, 16.061, 22.202], [-2.535, 22.203, 22.202], [0.727, 11.148, 22.202], [2.77, 12.376, 22.202], [-4.334, 18.518, 22.202], [-2.291, 19.746, 22.202], [-6.134, 14.833, 22.202], [-4.09, 16.061, 22.202], [-3.847, 13.605, 22.202]]}, "notes_on_the_results": {"warnings": ["The first layer has been pulled out of shape. For 1 of its 20 Ni, the nearest atom of the film's other layers is 3.40 Å away, against 2.42 Å as it was laid. Parting the film just behind that layer wasn't calculated.", "By PET-MAD's energies of known phases, these two would react, by 0.21 eV an atom. This is their contact before any new phase has grown."]}, "run_times": ["search of a film's placings with PET-MAD (161 atoms): 230 s on 16 vCPUs (AMD EPYC).", "r²SCAN+rVV10 relaxation of a slab (161 atoms): 945 s on 60 vCPUs (AMD EPYC).", "r²SCAN+rVV10 relaxation of a slab, 5 runs (80 to 81 atoms): 67 to 4,862 s each on 16 vCPUs (AMD EPYC)."]}